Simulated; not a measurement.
{"material": "amorphous SiO₂/largely crystalline HfO₂ with an oxide layer of 50% Al and 50% Po", "family": "dipole layers between amorphous silica and largely crystalline hafnia", "design": {"dopant": "Al", "codopant": "Po", "share": 50}, "added_cations_1e14_per_cm2": {"Al": 3.63, "Po": 3.63}, "method": "Learned potentials made this structure. NEP89 quenched the two films, and PET-MAD relaxed them, and then, with every mass set to 25 u, melted the middle of the stack at 5000 K, held it at 3200 K for 4.5 ps, cooled it to 1400 K in 9 ps and then to 100 K, and relaxed it. r²SCAN at 500 eV (PAW, Γ point, dipole correction) then relaxed it for up to 12 steps, towards 0.12 eV/Å. Atoms tagged 0 stayed where the potentials put them, and those tagged 2 moved as one body. The undoped stacks' and crystalline oxides' values were calculated beforehand in the DFT code, with the same PAW files. A threshold shift is the vacuum step of a blank, which is the same stack with a layer of HfO₂, less this stack's.", "check_against_measurements": "This method missed its check: for six elements, differences between mean shifts were 0.32 V off, where 0.25 was allowed and predicting no change gives 0.44. That supports a large change's direction, and not its size. The other quantities are unchecked. Measured with Al alone, in other stacks: +40 mV for each 10¹⁴/cm² (Suarez-Segovia et al., IEEE Electron Device Letters), and +0.12 V for 0.56 nm of its oxide (Zheng et al., IEEE Transactions on Electron Devices, 2022). No measured shift was compared for Po.", "limits": "There is no silicon channel, gate metal or fixed charge, and the layer was put at the interface by hand. The potentials have no explicit long-range electrostatics. PET-MAD's energies favour large dipoles more than r²SCAN's do, so it probably exaggerates differences between layers. The slab's free faces can set its gap. The melt's height is fixed by an assumed volume for each oxide, which the added thickness mostly repeats.", "note": "This is one small glass. Its step scatters from glass to glass by 0.6 to 1.2 V, depending on the layer, so only the mean of many is a prediction. A state's shares are as the DFT code divides it among the atoms, and another division would give other shares.", "zero_of_the_shifts": "The blank only adds HfO₂ to HfO₂, which should shift nothing, yet its vacuum step lies 0.26 ± 0.05 V from that of the stack with no layer, for an unknown cause. So the zero of these shifts is unsure by about that much, and those from the blank were mostly more negative than the measured ones.", "threshold_shift_of_all_cells_V": {"mean": -0.625, "standard_error": 0.078, "cells": 123, "mean_from_the_stack_with_no_layer": -0.358}, "r2SCAN": {"vacuum_step_hafnia_less_silica_eV": -0.959, "slab_gap_eV": 3.355, "highest_filled_state_shares": {"Si": 0.0, "O": 0.95, "Hf": 0.04, "Al": 0.0, "Po": 0.0}, "lowest_empty_state_shares": {"Si": 0.02, "O": 0.48, "Hf": 0.05, "Al": 0.0, "Po": 0.45}, "threshold_shift_V": -0.893, "largest_force_left_eV_per_angstrom": 0.028, "dopants": {"Al": {"effective_coordination_number": 4.34, "oxygen_bond_angstrom": 1.806, "share_of_its_oxygens_on_Si": 0.0, "share_of_its_oxygens_on_Hf": 1.0}, "Po": {"effective_coordination_number": 3.79, "oxygen_bond_angstrom": 2.077, "share_of_its_oxygens_on_Si": 0.33, "share_of_its_oxygens_on_Hf": 0.73}}, "Si_O_Si_bridges": 45, "oxygens_on_one_Si": 6, "O_O_bonds": 0}, "structure_from_the_learned_potentials": {"cell_angstrom": [10.5, 10.5, 29.0], "elements": "Si Si Si O O O O O Si O O O O O O O O O Si O Si O O O Si O O O O O Si O Si O O Si Si O Si Si Si O O O Si O O O Si O O Si O Si Si O O O O O O O O Si O O O Si Si O Si Si Hf O O Hf Hf O Hf O O O O O O Hf O Hf O Hf Hf O O Hf Hf O O O O Hf O O Hf O O O O Hf Hf Hf O Hf O O O O O Hf O O O O O Hf O Hf Hf O Hf O O O Hf O Hf O O O O O Hf O O O O O Al Po O O Po O O O O Al O Al Po O O O Al Po O O", "tags": "1010001100100101101101001010101101011000111101100110110100011001010110001221222122211212222212121222111211211122111121211121212211112222212111211111111111111111111111", "positions_angstrom": [[6.226, 9.275, 10.348], [5.356, 6.507, 5.82], [5.654, 1.392, 9.04], [4.18, 5.397, 5.659], [1.628, 4.806, 5.588], [1.114, 8.47, 7.754], [4.923, 1.894, 10.377], [3.164, 3.212, 11.665], [8.049, 5.33, 6.032], [6.78, 2.412, 8.485], [9.695, 8.936, 12.458], [6.089, 2.103, 5.968], [2.906, 4.525, 7.884], [9.994, 1.71, 13.318], [0.042, 10.028, 5.956], [8.827, 3.049, 11.368], [3.384, 8.636, 16.955], [6.75, 5.894, 5.227], [2.974, 5.587, 9.09], [7.722, 8.738, 10.694], [1.043, 8.726, 6.162], [5.443, 8.011, 9.742], [2.514, 9.02, 5.603], [9.442, 9.755, 8.288], [0.721, 1.796, 9.439], [4.476, 9.098, 7.506], [5.503, 9.804, 11.665], [7.927, 3.803, 6.541], [1.434, 9.799, 12.946], [8.487, 1.21, 6.737], [9.819, 4.119, 10.623], [2.29, 1.536, 9.766], [0.017, 8.71, 8.912], [7.387, 5.69, 13.766], [3.513, 2.834, 5.947], [2.786, 0.041, 13.405], [9.364, 1.572, 11.863], [0.571, 7.324, 5.502], [4.574, 1.642, 6.32], [4.758, 7.742, 8.34], [3.397, 1.818, 10.921], [10.332, 1.079, 10.634], [6.343, 10.454, 9.25], [9.657, 2.198, 16.418], [0.358, 5.767, 5.941], [0.385, 3.356, 9.665], [0.78, 9.158, 10.288], [5.62, 6.753, 7.403], [9.351, 6.058, 8.467], [1.642, 5.813, 9.982], [8.928, 5.01, 9.62], [4.083, 9.208, 5.926], [4.134, 5.079, 10.091], [1.419, 5.881, 11.593], [9.804, 0.37, 7.16], [9.699, 7.389, 9.28], [4.896, 7.964, 5.201], [0.142, 5.61, 7.562], [4.504, 1.344, 7.924], [7.947, 0.441, 14.993], [2.806, 5.545, 12.354], [0.369, 1.413, 7.864], [4.37, 0.25, 5.502], [3.952, 4.63, 11.645], [9.456, 5.36, 5.206], [1.132, 7.344, 12.147], [3.315, 7.041, 8.507], [0.689, 8.843, 11.88], [8.222, 9.349, 12.086], [8.207, 6.273, 7.353], [3.06, 4.377, 6.26], [7.349, 2.369, 6.949], [4.844, 2.452, 18.844], [9.916, 5.195, 23.743], [6.419, 8.002, 23.798], [7.755, 5.038, 19.408], [1.169, 9.153, 23.367], [9.918, 10.444, 23.744], [8.166, 3.902, 23.372], [5.357, 9.804, 18.238], [1.168, 7.683, 21.976], [1.166, 5.158, 21.785], [2.916, 5.195, 23.738], [6.835, 1.458, 17.268], [7.457, 3.853, 15.549], [2.918, 1.319, 22.268], [5.994, 3.939, 19.55], [8.17, 9.152, 23.371], [6.414, 2.752, 23.799], [6.417, 1.316, 22.274], [1.167, 3.903, 23.366], [8.165, 2.431, 21.985], [6.306, 1.142, 20.101], [2.918, 6.569, 22.268], [10.306, 2.182, 18.52], [4.676, 10.408, 21.786], [0.108, 4.936, 11.796], [2.918, 8.005, 23.794], [4.673, 5.159, 21.787], [4.668, 3.902, 23.369], [3.506, 1.117, 19.707], [2.845, 6.248, 20.205], [2.63, 7.274, 18.372], [8.168, 7.682, 21.982], [9.362, 10.046, 16.993], [7.97, 7.921, 16.447], [8.167, 5.155, 21.788], [1.182, 5.62, 16.117], [9.5, 7.951, 17.887], [4.116, 7.873, 15.298], [4.67, 7.683, 21.98], [9.915, 1.316, 22.271], [0.874, 7.616, 17.273], [5.052, 2.981, 14.29], [0.721, 3.511, 19.441], [8.577, 3.331, 18.402], [8.167, 10.406, 21.789], [7.789, 6.058, 15.698], [6.417, 5.193, 23.745], [9.153, 6.31, 18.957], [6.312, 6.35, 20.206], [2.685, 1.071, 14.622], [1.166, 10.408, 21.784], [3.58, 2.747, 15.577], [9.921, 8.004, 23.794], [3.306, 10.422, 18.095], [4.671, 9.153, 23.369], [1.165, 2.432, 21.977], [0.812, 10.013, 19.826], [7.018, 5.438, 17.529], [10.18, 8.551, 19.692], [7.852, 9.302, 18.714], [6.419, 6.566, 22.272], [4.668, 2.433, 21.979], [9.917, 6.567, 22.27], [6.418, 10.443, 23.747], [2.919, 10.445, 23.737], [8.117, 0.501, 11.945], [2.916, 2.755, 23.792], [5.445, 6.437, 15.672], [7.214, 10.006, 16.863], [1.776, 5.422, 18.031], [9.918, 2.754, 23.796], [9.98, 1.076, 20.116], [1.275, 0.603, 18.134], [9.736, 5.78, 15.849], [5.306, 5.396, 17.098], [9.969, 0.558, 15.216], [5.737, 9.392, 15.511], [5.384, 4.77, 12.304], [6.792, 3.788, 13.485], [3.547, 3.863, 19.627], [7.302, 8.89, 13.346], [4.435, 6.278, 18.315], [3.889, 9.348, 13.788], [4.737, 5.3, 19.926], [3.967, 1.473, 17.097], [7.919, 2.747, 16.825], [5.952, 10.379, 13.68], [1.983, 3.876, 15.611], [2.539, 6.726, 15.195], [2.561, 8.997, 19.456], [1.978, 4.663, 19.673], [6.344, 9.579, 20.006], [3.336, 0.704, 12.058], [4.663, 3.786, 17.04]]}, "structure_after_r2SCAN": {"cell_angstrom": [10.5, 10.5, 29.0], "elements": "Si Si Si O O O O O Si O O O O O O O O O Si O Si O O O Si O O O O O Si O Si O O Si Si O Si Si Si O O O Si O O O Si O O Si O Si Si O O O O O O O O Si O O O Si Si O Si Si Hf O O Hf Hf O Hf O O O O O O Hf O Hf O Hf Hf O O Hf Hf O O O O Hf O O Hf O O O O Hf Hf Hf O Hf O O O O O Hf O O O O O Hf O Hf Hf O Hf O O O Hf O Hf O O O O O Hf O O O O O Al Po O O Po O O O O Al O Al Po O O O Al Po O O", "tags": "1010001100100101101101001010101101011000111101100110110100011001010110001221222122211212222212121222111211211122111121211121212211112222212111211111111111111111111111", "positions_angstrom": [[6.196, 9.264, 10.381], [5.356, 6.507, 5.82], [5.646, 1.398, 9.049], [4.18, 5.397, 5.659], [1.628, 4.806, 5.588], [1.114, 8.47, 7.754], [4.9, 1.907, 10.378], [3.092, 3.232, 11.618], [8.049, 5.33, 6.032], [6.78, 2.412, 8.485], [9.675, 8.941, 12.461], [6.089, 2.103, 5.968], [2.906, 4.525, 7.884], [9.957, 1.68, 13.344], [0.042, 10.028, 5.956], [8.828, 3.059, 11.384], [3.316, 8.675, 17.017], [6.75, 5.894, 5.227], [2.977, 5.588, 9.09], [7.696, 8.74, 10.731], [1.043, 8.726, 6.162], [5.43, 8.007, 9.747], [2.514, 9.02, 5.603], [9.442, 9.755, 8.288], [0.707, 1.778, 9.452], [4.476, 9.098, 7.506], [5.465, 9.753, 11.71], [7.927, 3.803, 6.541], [1.409, 9.842, 12.908], [8.487, 1.21, 6.737], [9.82, 4.114, 10.628], [2.266, 1.475, 9.799], [0.017, 8.71, 8.912], [7.316, 5.686, 13.8], [3.513, 2.834, 5.947], [2.749, 0.063, 13.43], [9.345, 1.575, 11.877], [0.571, 7.324, 5.502], [4.574, 1.642, 6.32], [4.758, 7.742, 8.34], [3.379, 1.816, 10.934], [10.294, 1.07, 10.633], [6.318, 10.46, 9.298], [9.542, 2.23, 16.483], [0.358, 5.767, 5.941], [0.392, 3.341, 9.684], [0.772, 9.16, 10.286], [5.62, 6.753, 7.403], [9.351, 6.058, 8.467], [1.644, 5.819, 9.981], [8.938, 5.001, 9.614], [4.083, 9.208, 5.926], [4.14, 5.088, 10.091], [1.416, 5.894, 11.589], [9.804, 0.37, 7.16], [9.694, 7.391, 9.278], [4.896, 7.964, 5.201], [0.142, 5.61, 7.562], [4.504, 1.344, 7.924], [7.819, 0.525, 15.035], [2.804, 5.558, 12.352], [0.369, 1.413, 7.864], [4.37, 0.25, 5.502], [3.932, 4.622, 11.636], [9.456, 5.36, 5.206], [1.118, 7.355, 12.148], [3.315, 7.041, 8.507], [0.666, 8.851, 11.878], [8.197, 9.365, 12.116], [8.207, 6.273, 7.353], [3.06, 4.377, 6.26], [7.349, 2.369, 6.949], [4.741, 2.487, 18.913], [9.842, 5.26, 23.799], [6.345, 8.067, 23.854], [7.67, 5.074, 19.497], [1.095, 9.218, 23.423], [9.844, 10.51, 23.8], [8.092, 3.968, 23.428], [5.209, 9.888, 18.323], [1.094, 7.749, 22.033], [1.092, 5.224, 21.841], [2.842, 5.261, 23.795], [6.725, 1.481, 17.338], [7.364, 3.864, 15.612], [2.844, 1.385, 22.325], [5.913, 3.974, 19.601], [8.095, 9.218, 23.428], [6.34, 2.818, 23.855], [6.342, 1.382, 22.33], [1.093, 3.969, 23.423], [8.091, 2.497, 22.041], [6.222, 1.216, 20.141], [2.844, 6.635, 22.325], [10.204, 2.231, 18.599], [4.602, 10.474, 21.842], [0.111, 4.943, 11.79], [2.844, 8.071, 23.85], [4.599, 5.225, 21.843], [4.594, 3.968, 23.425], [3.391, 1.154, 19.776], [2.759, 6.303, 20.256], [2.543, 7.305, 18.422], [8.094, 7.748, 22.039], [9.234, 10.059, 17.013], [7.876, 7.93, 16.502], [8.092, 5.221, 21.845], [1.09, 5.634, 16.2], [9.366, 7.948, 17.995], [4.038, 7.904, 15.366], [4.596, 7.749, 22.037], [9.841, 1.382, 22.328], [0.749, 7.631, 17.382], [5.018, 2.892, 14.33], [0.654, 3.554, 19.481], [8.472, 3.354, 18.49], [8.092, 10.472, 21.845], [7.704, 6.081, 15.738], [6.343, 5.259, 23.802], [9.124, 6.302, 19.081], [6.23, 6.398, 20.25], [2.616, 1.081, 14.654], [1.092, 10.474, 21.841], [3.514, 2.772, 15.63], [9.846, 8.07, 23.851], [3.157, 10.462, 18.158], [4.597, 9.218, 23.426], [1.091, 2.497, 22.034], [0.695, 10.048, 19.905], [6.956, 5.477, 17.591], [9.997, 8.645, 19.77], [7.671, 9.266, 18.75], [6.345, 6.632, 22.329], [4.594, 2.499, 22.035], [9.842, 6.633, 22.326], [6.344, 10.508, 23.804], [2.845, 10.511, 23.793], [8.082, 0.516, 11.963], [2.841, 2.821, 23.849], [5.346, 6.441, 15.716], [7.093, 10.027, 16.914], [1.724, 5.438, 18.084], [9.844, 2.82, 23.852], [9.89, 1.13, 20.187], [1.121, 0.628, 18.187], [9.641, 5.777, 15.933], [5.24, 5.424, 17.164], [9.831, 0.607, 15.293], [5.66, 9.408, 15.531], [5.356, 4.682, 12.314], [6.73, 3.784, 13.563], [3.467, 3.908, 19.703], [7.298, 8.923, 13.396], [4.358, 6.297, 18.37], [3.819, 9.351, 13.826], [4.665, 5.337, 19.988], [3.797, 1.519, 17.168], [7.799, 2.787, 16.921], [5.901, 10.355, 13.695], [1.91, 3.897, 15.672], [2.456, 6.761, 15.316], [2.419, 9.025, 19.502], [1.9, 4.712, 19.744], [6.214, 9.672, 20.067], [3.382, 0.753, 12.127], [4.616, 3.804, 17.074]]}, "run_times": ["melt and quench of 2 cells with the learned potential PET-MAD, 64 runs (166 atoms): 2,505 to 5,119 s each on 4 vCPUs (AMD EPYC, Intel Xeon).", "r²SCAN relaxation, 127 runs (166 atoms): 404 to 3,787 s each on 16 vCPUs (AMD EPYC, Intel Xeon).", "HSE06 single point, 4 runs (166 atoms): 652 to 1,815 s each on 16 vCPUs (AMD EPYC, Intel Xeon)."]}